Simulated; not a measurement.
{"property": "adsorption energy", "adsorbate": "EtSH", "adsorbate_name": "ethanethiol", "adsorbate_formula": "C2H6S", "surface": "bare Ta(110)", "series": ["Adsorption of ethyl compounds, EtX, on bare Ta(110), changing the head group X", "Adsorption of EtSH on the close-packed faces of bare metals, changing the metal"], "definition": "The energy of the slab with one adsorbate, less those of the relaxed clean slab and the free adsorbate, so that a negative one means binding. It has no zero-point, thermal or spin–orbit term.", "method": "Plane-wave PAW DFT, with a dipole correction and Gaussian smearing of 0.2 eV, extrapolated to none. r²SCAN+rVV10 relaxed the slabs at a cutoff of 570 eV with a shifted 3×3 mesh. rev-vdW-DF2 and vdW-DF2 each relaxed the lowest structure and its references again, with no search of its own (so a looser form may be lower in it) and with the slab scaled to its own lattice, at 510 eV (570 for vdW-DF2). The free adsorbate is in a box, at Γ with 0.01 eV of smearing, relaxed from a conformer that the learned potential OrbMol chose. The DFT code's cutoffs are the middle of a smooth edge, and its single points have its search for lower electronic states. The slab's runs have no spin.", "slab": "The slab was cut from the bulk crystal, with 4 atomic layers. The lowest 2 are held at the bulk's places. Its cell has 64 Ta, and one adsorbate on one side, which is 0.81 per nm².", "search": "The learned potential PET-MAD with D3 and another learned potential proposed poses from 240 starts and 48 further moves. DFT took a few steps in 12 trials, and went on to relax 7. The search was for the whole molecule, and didn't look for its reactions, whose products may lie much lower. Starts were put in contact, so a barrier may lie between the gas and a structure here.", "known_errors": "Against 16 measured energies of NH₃ and small organic molecules on Cu, Ag, Au and Pt, r²SCAN+rVV10 failed our check. It missed them by 0.22 eV on average (31% of their mean), always binding too strongly, and changes between like cases by 0.22 eV (42%). The other methods' errors in the energies were 11% in rev-vdW-DF2, 34% in vdW-DF2 and 55% in RPBE (4 cases). Against the RPA on its own structures, on Cu, Ru, Mo and TiN, r²SCAN+rVV10 bound molecules more strongly by 0.42 eV on average (44%, in 38 cases), and atoms and radicals by 0.45 eV (12%, in 17). rev-vdW-DF2 did so by 21% and 13%. In 70 random cases, two searches that were at least as thorough as this one differed by over 0.05 eV in five (by up to 1.2 eV, or about 50%), and in a sixth only one of them found a minimum with the molecule whole. So a lower structure is missed in a few per cent or more. In 25 cases, 1.3 to 2 times the area moved the energy by 0.02 eV on average (1%), and 0.19 at most. On ten metallic faces two more held layers moved CO's and O's energies by 0.06 eV on average (2%), and by 0.13 at most.", "adsorption_energy_eV": {"r²SCAN+rVV10": -1.96, "rev-vdW-DF2": -1.67, "vdW-DF2": -1.05}, "agreement": "The 3 functionals agree on the sign. They span 0.91 eV, or 46% of r²SCAN+rVV10's value.", "lower_product_from_another_start": {"about": "So in r²SCAN+rVV10 the whole adsorbate is at best metastable. The barrier to this wasn't calculated and may be high, and other products may lie lower.", "binding": "It is split into C2H5S (bonded to the surface's Ta) and H (bonded to the surface's Ta). Within the adsorbate 1 S–H bond opened.", "energy_from_the_same_zero_eV": {"r²SCAN+rVV10": -4.71, "rev-vdW-DF2": -4.11, "vdW-DF2": -3.29}}, "log10_of_the_desorption_rate_per_s": {"about": "Only an estimate, which takes the binding energy for the barrier. Its prefactor of 1e16 per second is assumed, and could be off by two or three powers of ten. Each 0.1 eV of error in the energy is about another, and r²SCAN+rVV10 mostly binds too strongly, so the true rate is probably higher, and may lie outside the range. A reaction may come first.", "150 °C": {"r²SCAN+rVV10": -7, "range_over_the_functionals": [-7, 3]}, "300 °C": {"r²SCAN+rVV10": -1, "range_over_the_functionals": [-1, 7]}}, "in_r²SCAN+rVV10": {"geometry": {"about": "A bond here is a distance within 0.4 Å of the sum of two covalent radii, or 0.3 Å with H.", "binding": "Its S is bonded to 2 Ta of the surface.", "bonds_to_the_surface": {"adsorbate S (which had bonds to 1 C and 1 H) to surface Ta": {"ang": [2.5, 2.5], "bond_index_ICOBI": [0.46, 0.46]}}, "height_of_its_lowest_S_over_the_outermost_Ta_ang": 2.06, "its_most_changed_bonds_free_and_adsorbed_ang": {"S–C": [[1.822, 1.846]], "S–H": [[1.343, 1.364]]}, "angles_free_and_adsorbed_deg": {"at its bonded S": [[96.6], [93.9]]}, "largest_move_in_the_slab_but_for_H_ang": {"Ta": 0.1}, "shortest_distance_to_its_periodic_images_ang": 8.25}, "parts_of_the_energy_eV": {"straining_the_slab": 0.1, "straining_the_adsorbate": 0.03, "joining_the_two_in_those_shapes": -2.09}, "rVV10's_term_within_the_whole_eV": -0.36, "bader_charges_e": {"net_on_the_adsorbate's_atoms": -0.34, "at_its_closest_bonds_before_and_after": {"adsorbate S (which had bonds to 1 C and 1 H)": [0.0, -0.39], "surface Ta": [-0.13, 0.15]}}, "dipole_of_the_free_adsorbate_debye": 1.72, "work_function_clean_and_covered_eV": [4.98, 4.12], "d_band_centre_of_the_clean_site_from_the_fermi_level_eV": {"Ta": 1.24}, "other_relaxed_structures": [{"binding": "Its S is bonded to 2 Ta of the surface.", "closest_bonds": ["adsorbate S (which had bonds to 1 C and 1 H) to surface Ta, 2.49 Å", "adsorbate S (which had bonds to 1 C and 1 H) to surface Ta, 2.50 Å"], "energy_from_the_same_zero_eV": -1.93}], "structure": {"about": "In Å, from the slab's nearest atom, with z along the outward normal.", "cell_ang": [[11.41, 0.0, 0.0], [-3.803, 10.757, 0.0], [0.0, 0.0, 28.0]], "adsorbate": ["C -2.22 2.29 4.04", "C -1.81 1.04 3.29", "S -0.55 1.40 2.00", "H -2.96 2.04 4.80", "H -1.36 2.74 4.54", "H -2.65 3.02 3.36", "H -1.38 0.27 3.93", "H -2.65 0.60 2.73", "H 0.43 1.70 2.90"], "nearest_atoms_of_the_slab": ["Ta 0.00 0.00 0.00", "Ta -1.03 2.81 -0.01", "Ta -2.94 0.07 -0.09", "Ta 1.91 2.74 -0.08", "Ta -3.88 2.78 -0.07", "Ta 2.85 0.03 -0.07", "Ta -5.73 0.05 -0.07", "Ta -1.94 5.45 -0.06", "Ta -1.93 -2.63 -0.07", "Ta -1.94 1.40 -2.29"]}}, "as_the_other_functionals_relaxed_it": {"rev-vdW-DF2": {"lattice_longer_by_percent": 0.2, "bond_from_its_S_to_Ta_ang": 2.51}, "vdW-DF2": {"lattice_longer_by_percent": 2.7, "bond_from_its_S_to_Ta_ang": 2.61}}, "orbital_levels_from_the_vacuum_eV": {"about": "An empty level within 1.2 eV of the vacuum is left out.", "r²SCAN+rVV10": {"free_adsorbate": {"highest_filled": -5.78}}}, "runs_below": "They are those on the slab with its adsorbate, and any that ran out of memory. The references' had like inputs, and are left out with their warnings. The first steps were stopped after six on purpose, which the DFT code can call a failure.", "run_times": ["relaxations with a learned potential, and not DFT (73 atoms): 34 s on one shared H100.", "search for poses with the learned potential PET-MAD-S 1.6.0 and D3 (73 atoms): 721 s on 16 vCPUs (AMD EPYC).", "run in the DFT code that needed more memory, 18 runs: 179 to 841 s each on 8 vCPUs (AMD EPYC).", "r²SCAN+rVV10 first steps from several poses in the DFT code, 4 runs (73 atoms): 1,261 to 2,268 s each on 16 vCPUs (AMD EPYC).", "r²SCAN+rVV10 relaxation, 6 runs (73 atoms): 230 to 1,988 s each on 16 vCPUs (AMD EPYC).", "r²SCAN+rVV10 single point, 3 runs (73 atoms): 574 to 1,027 s each on 16 vCPUs (AMD EPYC).", "rev-vdW-DF2 relaxation, 2 runs (73 atoms): 507 to 580 s each on 16 vCPUs (AMD EPYC).", "rev-vdW-DF2 single point, 2 runs (73 atoms): 160 to 221 s each on 16 vCPUs (AMD EPYC).", "vdW-DF2 relaxation, 2 runs (73 atoms): 1,364 to 1,749 s each on 16 vCPUs (AMD EPYC).", "vdW-DF2 single point, 2 runs (73 atoms): 209 to 223 s each on 16 vCPUs (AMD EPYC)."]}